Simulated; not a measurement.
{"step": "Rh(acac)(cod)* → Rh(acac)* + cod*", "covered_by": "NH*, 14 in the cell, or 7.9 a nm²", "abbreviations": {"acac": "acetylacetonate, C5H7O2", "cod": "1,5-cyclooctadiene, C8H12"}, "face": "Rh(211)", "about": "Part of a network of reactions for the thermal atomic layer deposition of Rh on itself. The slab was cut from the crystal at rev-vdW-DF2's lattice (a = 3.811 Å), and is 8.4 Å thick, with its lowest 50% of atoms held. It has (111) terraces three atoms wide, between (100) steps. In rev-vdW-DF2's tests of this slab with Cl, CO and an adatom, a finer k-mesh than the energies' moved an energy of adsorption by up to 0.02 eV (1.3%), a wider cell (where the site was the same) by 0.006 eV (0.4%), and more held layers by 0.03 eV (1.7%), where the percentages are of those energies' mean size. The clean slab has no moment in rev-vdW-DF2, but r²SCAN+rVV10 has a magnetic state that is 2 meV an atom lower, which isn't used.", "method": "Plane-wave PAW DFT in our DFT code. rev-vdW-DF2 made the structures and vibrations, from starts that learned potentials proposed, and r²SCAN+rVV10, optB88-vdW and RPBE are single points on those structures. optB88-vdW is close kin to rev-vdW-DF2, so their agreement shows little. RPBE has no dispersion, so it binds large fragments too weakly, to the slab and to each other. A star marks what is adsorbed. Energies are electronic, with no zero-point energy unless they say so. PET-MAD ran with D3 dispersion. The slab is Rh120, with its lowest 60 atoms held, in a cell of 1.78 nm² by 27.5 Å, with a dipole correction. Its k-mesh is 2×2 shifted for structures and 2×2 shifted for energies, which are extrapolated from a Gaussian smearing of 0.2 eV. Each energy had a search for lower electronic states. rev-vdW-DF2's also tested for a magnet, and the other methods have spin only where it found one. In a bond or a structure the slab's atoms are marked (s) and the layer's (l), and z is from the slab's highest atom under the layer alone. Atoms count as bonded within 1.22 times the sum of their covalent radii plus 0.1 Å, and hollows of different stacking aren't told apart. Wavenumbers are with the slab held still, so by the reduced mass the stretch of a bond to one of its atoms is too low, by up to about half where that atom is much the lighter. The layer is held still too, so the stretch of a heavy atom's bond to one of its light atoms can be several times too low. The layer's copies are spectators, and whatever the equation names is added to them. Every structure has that same count, which stay whole on the slab but are arranged anew, and its energy is taken against the layer alone, as its own search arranged it, which needn't be the lowest way. What is added can squeeze the spectators into the rest of a small cell, which can cost more than on a wide face at this coverage. Only a metal atom that is added, bare or in a complex, may bond to spectators, and not if one of its ligands is their like. Any other bond to one counts as another species, and so as another step. Whether such a layer would form, or last at a process's temperature, isn't tested here. Each reactant and product is at its lowest found, in a cell of its own with the whole layer. But Rh(acac)(cod)* was sought by landing the free molecule, so a lower form may lie behind a barrier. A path may pass through such a form, and the values still count from the given one.", "the_layer_alone_in_rev-vdW-DF2": {"copies_by_their_bonds": {"N to 3 Rh": 10, "N to 4 Rh": 4}}, "search": "The learned potential PET-MAD began 32 scans, tried tops in 96 further arrangements of the spectators, and refined the lowest. A further search put DFT's top on the clean face among the spectators. DFT tried only the lowest few paths, and a lower one may exist. Moves between sites, of the spectators too, are taken to be faster than the step.", "known_errors": ["Against 15 barriers of small molecules on Ru, Rh, Ir and NiAl, derived from measurements (three are those of functionals that match molecular beams, one of them RPBE), the mean absolute error was 0.41 eV (46% of the mean size) in rev-vdW-DF2, 0.50 (55%) in r²SCAN+rVV10, 0.35 (39%) in optB88-vdW and 0.16 (18%) in RPBE. On average rev-vdW-DF2 put the 7 from the gas 0.56 eV (77%) too low, the 5 splittings on the surface 0.29 eV (31%) too low and the 3 recombinations 0.28 eV (22%) too high. In rev-vdW-DF2, 29 differences between them of over 0.2 eV (0.87 on average) were 58% off, and 86% had the right sign. So rev-vdW-DF2 missed our pass mark (0.2 eV and 25%, with differences under 50% off and 85% right in sign). RPBE met it. Trends between faces are barely tested. No measured case had a halogen, a precursor or a large ligand, or was on Mo or a silicide.", "In all 26 whole reactions that were checked against tabulated enthalpies (of metal halides, carbonyls and RuO₄), all four methods put the way from the gaseous precursor to the film too far uphill, by a mean 1.6 to 1.9 eV a molecule (47% to 57% of the mean size). Their spread doesn't show this error, and how it's shared among the steps is unknown.", "That check is of clean faces. Among spectators only two values were checked, water's binding among O on Ru and CO's barrier to burning among O on Rh (with 0.44 of a layer, against the measured 0.5), and the mean absolute error was 0.18 eV (20% of the mean size) in rev-vdW-DF2, 0.33 (37%) in r²SCAN+rVV10, 0.18 (21%) in optB88-vdW and 0.27 (30%) in RPBE. These are too few for a pass.", "A lower arrangement may exist. A fragment that is no step's reactant has seldom had such a start.", "Of 161 random states and tops on covered faces, a search twice as long from another seed found one lower by over 0.1 eV for 29 (18%), by 1.12 eV at most, and only a higher one for 25. It found one for 1 of the 2 that had none.", "In 14 random cases with no spin in the narrower cells, VASP's r²SCAN+rVV10 gave the saddles' heights over their two ends within 0.008 eV of this program's on average (1.0% of their mean size), and 0.04 eV at worst."], "outcome": "On the lowest proposed path DFT couldn't converge this step's saddle, so the barrier is only an estimate, which may be too high or too low. The top is no stationary point: DFT relaxed it with its reacting coordinates held where PET-MAD's path was highest, and with springs on any other bond within the adsorbate that was about to part. ", "top_above_the_reactants_eV": {"clean": {"rev-vdW-DF2": 0.58, "r²SCAN+rVV10": 0.65, "optB88-vdW": 0.45, "RPBE": 0.35}}, "top_above_the_free_molecule_eV": {"clean": {"rev-vdW-DF2": -2.93, "r²SCAN+rVV10": -3.6, "optB88-vdW": -3.0, "RPBE": 0.19}}, "in_rev-vdW-DF2": {"apart": {"Rh(acac)(cod)*": "it lies clear of the slab"}, "at_the_top": {"bonds_to_the_slab_Å": {"Rh1–Rh(s)": [2.75], "C18–Rh(s)": [2.15]}, "own_bonds_Å": {"C2–C6": 1.51, "Rh1–O7": 2.2, "C6–O7": 1.28, "C6–C8": 1.4, "C8–C10": 1.41, "C10–C11": 1.51, "Rh1–O15": 2.13, "C10–O15": 1.28, "Rh1–C16": 2.12, "C16–C18": 1.48, "C18–C20": 1.53, "C20–C23": 1.54, "C23–C26": 1.5, "C26–C28": 1.35, "C28–C30": 1.5, "C16–C33": 1.53, "C30–C33": 1.53}, "bader_charge_e": 0.18, "bader_charges_e": {"Rh1": 0.9, "C2": -0.0, "C6": 0.76, "O7": -1.13, "C8": -0.07, "C10": 0.77, "C11": 0.01, "O15": -1.1, "C16": -0.06, "C18": -0.06, "C20": 0.04, "C23": 0.02, "C26": -0.04, "C28": -0.06, "C30": 0.05, "C33": 0.04}, "work_function_eV": {"the_layer_alone": 3.48, "with_it": 3.33}, "wavenumbers_cm-1": "75i 38 43 61 75 81 92 113 124 135 139 150 160 163 170 193 205 220 227 249 263 285 289 310 383 396 414 449 492 537 554 560 633 637 659 670 719 754 768 790 838 842 880 915 924 940 960 970 987 994 999 1005 1009 1011 1039 1072 1106 1119 1144 1183 1186 1209 1218 1231 1242 1276 1292 1305 1317 1332 1334 1335 1357 1373 1389 1391 1412 1416 1418 1422 1426 1438 1459 1500 1537 1627 2855 2864 2871 2876 2887 2894 2909 2915 2919 2952 2970 2977 2992 2996 3025 3029 3042 3061 3097", "to_the_nearest_spectators_Å": ["Rh1–N(l) 1.98", "Rh1–N(l) 2.02", "H19–H(l) 1.86"]}}, "notes": ["Rh(acac)(cod)* is bound differently on the clean face (Rh to 5 Rh; C to 1 Rh (×4); O to 1 Rh (×2); H to 1 Rh), so the two faces' values are of unlike states.", "The two faces' tops are bound in unlike ways, so their difference includes a change of path.", "In RPBE the reactant lies above the free molecule at this structure, so barriers and rates from that state mean little there."], "notes_on_the_results": {"doubts": ["The top, with the layer, moves an atom of the slab by about 0.77 Å, so it doesn't simply lie on the face as that was cut."]}, "run_times": ["a search for a fragment's layers with the learned potential PET-MAD (200 atoms): 6,459 s on 16 vCPUs (Intel Xeon).", "anneals by molecular dynamics, and relaxations with a learned potential, and not DFT (148 atoms): 104 s on one shared H100.", "relaxations with a learned potential, and not DFT (148 atoms): 1 s on one shared H100.", "rev-vdW-DF2 relaxation of a slab in our DFT code, 4 runs (148 atoms): 178 to 219 s each on 16 vCPUs (AMD EPYC).", "rev-vdW-DF2 single point on a slab in our DFT code, with a search for lower electronic states, 4 runs (148 to 183 atoms): 104 to 1,252 s each on 16 vCPUs (AMD EPYC, Intel Xeon).", "a search for a fragment's poses with the learned potential PET-MAD (155 atoms): 2,779 s on 16 vCPUs (AMD EPYC).", "a search for a step's saddles with the learned potential PET-MAD, 3 runs (155 to 183 atoms): 1,365 to 8,237 s each on 16 vCPUs (AMD EPYC, Intel Xeon).", "a search for a fragment's poses among spectators with the learned potential PET-MAD (183 atoms): 4,771 s on 16 vCPUs (Intel Xeon).", "rev-vdW-DF2 search for a saddle and its ends in our DFT code, with the learned potential PET-MAD choosing the steps (183 atoms): 26,326 s on 16 vCPUs (Intel Xeon).", "r²SCAN+rVV10 single point on a slab in our DFT code, with a search for lower electronic states, 2 runs (148 to 183 atoms): 378 to 617 s each on 16 vCPUs (Intel Xeon).", "optB88-vdW single point on a slab in our DFT code, with a search for lower electronic states, 2 runs (148 to 183 atoms): 132 to 281 s each on 16 vCPUs (Intel Xeon).", "RPBE single point on a slab in our DFT code, with a search for lower electronic states, 2 runs (148 to 183 atoms): 94 to 140 s each on 16 vCPUs (AMD EPYC, Intel Xeon).", "rev-vdW-DF2 force constants of an adsorbate by finite differences in our DFT code, 6 runs (183 atoms): 2,764 to 4,009 s each on 16 vCPUs (Intel Xeon)."]}